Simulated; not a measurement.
{"formula": "Ni2IrZn8", "space_group": "Cmmm", "property": "optical response and colour of a metal", "method": {"name": "r²SCAN", "program": "dft", "known_error": "In our tests on 21 metals, its reflectance near 633 nm missed the measured one by 4 percentage points in the median, but by 19 to 28 in copper, TiN and AuAl₂, and in an earlier test by 38 in VN."}, "notes": ["The spectrum is that of independent particles, without local fields or spin–orbit coupling. The free electrons' damping isn't calculated, but taken as 0.1 eV. The transitions between bands are smeared by 0.1 eV, and their lifetimes, which would smooth peaks and dips, are left out.", "A reflectance is a flat surface's at normal incidence, and the colour is that of its mirror reflection in daylight. They and ε are means over polarisations. The film is free-standing and has that mean ε, and the sunlight is AM1.5G. The sphere is far smaller than the wavelength, and a value for a range is a mean over photon energy. The dip is the lowest clear local minimum from 390 to 750 nm, and its place is only rough.", "The lowest plasmon is taken as the first energy at which ε₁ rises through zero with an ε₂ under 2, or under 5 if that zero is sharp. The strongest peak of energy loss can lie far higher. Over 8 eV ε₁ often grazes zero, so the plasmon can be many eV wide, and another zero could have counted. Its energy hasn't been tested against measurement."], "values": {"unscreened_plasma_energy_of_free_electrons_eV": 5.59, "least_unscreened_plasma_energy_over_polarisations_eV": 5.27, "polarisation_of_plasmon_and_onset": "along c", "lowest_plasmon_eV": 14.33, "interband_onset_eV": null, "reflectance_percent": {"450 nm": 47, "550 nm": 55, "633 nm": 64, "650 nm": 65}, "permittivity_at_633_nm": {"ε1": -9.1, "ε2": 13}, "dip_in_reflectance": {"wavelength_nm": 400, "reflectance_percent": 43}, "interband_ε2": {"0.5 eV": 84, "0.75 eV": 49, "1 eV": 37, "1.25 eV": 24, "1.5 eV": 19, "2 eV": 13, "3 eV": 10, "5 eV": 6.7}, "plasmonic_quality_−ε1/ε2_at_633_nm": 0.68, "colour_CIELAB": {"L*": 80, "a*": 3, "b*": 9, "C*": 10}, "sunlight_absorbed_by_an_opaque_piece_percent": 33, "daylight_through_a_10_nm_film_percent": 34, "width_of_hyperbolic_range_eV": 0.0, "absorption_of_a_small_sphere_in_water_um2_per_um3": {"400 to 700 nm": 22, "700 to 1350 nm": 4.4}, "mean_interband_ε2_from_800_to_2500_nm": 38}, "structure": {"cell": {"a": 7.619, "b": 9.808, "c": 4.021}, "sites": [["Ni", "4i", 0, 0.1212, 0], ["Ir", "2c", 0.5, 0, 0.5], ["Zn", "4h", 0.1633, 0, 0.5], ["Zn", "4j", 0, 0.2447, 0.5], ["Zn", "8p", 0.1706, 0.3656, 0]], "relaxed_in": "r²SCAN", "starting_structure": "a calculated one from the Alexandria database"}, "ground_state": {"method": "r²SCAN", "program": "dft", "energy_above_hull_meV_per_atom": 70, "magnetic_order": "none"}, "notes_on_the_results": {"notes": ["The free electrons' plasma energy is 5.59 eV (5.4 along a, 5.3 along b and 6.1 along c). The plasmon is given for light polarised along c, where the crystal conducts best. That polarisation's ε₁ first rises through zero at 3.12 eV, but with an ε₂ of 9.8 that is too damped to count as a plasmon. The lowest zero that is sharp, or has little loss, is the plasmon at 14.33 eV.", "For light polarised along c, the ε₂ of the transitions between bands is already over 1 at 0.3 eV, the lowest energy that is looked at, so no onset is given. A clear window, in which it stays under 1 just above the plasmon, is looked for only where the plasmon lies under 5 eV.", "At 633 nm, depending on the polarisation, it reflects 59% along a, 63% along b and 69% along c, a contrast of 10 points.", "The absorption of a small sphere of it in water has no strong, clear peak between 0.5 and 5 eV, but rises to 77 μm² per μm³ by 5 eV. The sphere's plasmon needs ε₁ near −3.5 and a small ε₂.", "From 2.73 eV to 3.73 eV, ε₁ is negative for one polarisation and positive for another. But to count as hyperbolic it has to be larger in size than ε₂ in both, and no such range is 0.05 eV wide. Within that stretch it comes nearest at 3.52 eV, where ε is 2.2 + 12i along a, −2.5 + 12i along b and −1.1 + 11i along c."]}, "run_times": {"this_property": ["r²SCAN single point with independent-particle optics (11 atoms, 384 k-points, 192-point k-mesh for the optics, 141 bands, k·p interpolation between the k-points): 2.1 min on 4 vCPUs (Intel Xeon)."]}}